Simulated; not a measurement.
{"formula": "Ba4Nb2O9", "space_group": "P-3m1", "property": "surface energy and band edges", "of": {"face": "(0 1 -1 2)", "termination": "half a plane of O, with Nb at 0.51 Å beneath it as cut"}, "method": {"name": "r²SCAN on a slab, with HSE06 for the band edges that are marked so", "program": "dft", "known_error": "In our tests on ten faces, ionisation energies were on average 0.4 eV off in HSE06 and 0.8 in r²SCAN, and up to 1.1 and 1.7 too low (MgO), and seven faces' affinities 0.3 and 0.4 eV off on average, and up to 0.9 and 1.2; the surface energy is untested."}, "notes": ["The cut leaves half of one plane on each side, and a face that ends in a whole plane can have very different values.", "The cut breaks 17.8 Ba–O (2.60 to 2.98 Å) and 5.1 Nb–O (2.18 Å) bonds per nm², for the two new faces together.", "The slab is bare and stoichiometric. A learned potential (PET-OMat) chose its cut and starting positions, from which r²SCAN relaxed it, with its middle held. A reconstruction may have been missed.", "The remaining notes are on the crystal's structure and ground state.", "In a wide-gap oxide of Ti, V, Nb, Ta, Mo or W, the gap in r²SCAN is typically 0 to 15% below the measured edge of absorption, by our tests."], "caution": "Some of these results are doubtful; see the notes after them.", "structure": {"cell": {"a": 5.941, "c": 8.32}, "sites": [["Ba", "1a", 0, 0, 0], ["Ba", "1b", 0, 0, 0.5], ["Ba", "2d", "1/3", "2/3", 0.2539], ["Nb", "2d", "1/3", "2/3", 0.8375], ["O", "3e", 0.5, 0, 0], ["O", "6i", 0.1747, 0.8253, 0.7251]], "relaxed_in": "r²SCAN", "starting_structure": "a calculated one from the Materials Project", "slab": {"atoms": 90, "thickness_A": 19.4, "surface_cell": {"a": 5.94, "b": 13.23, "gamma": 90.0}}}, "values": {"surface_energy_J_per_m2": null, "ionisation_energy_eV": 5.02, "electron_affinity_eV": 1.53, "ionisation_energy_hse06_eV": 5.72, "electron_affinity_hse06_eV": 1.23, "gap_at_face_eV": 3.49, "tensile_surface_stress_averaged_over_directions_N_per_m": 0.0, "outer_atoms_move_out_from_slab_middle_A": {"O": -0.71}}, "ground_state": {"method": "r²SCAN", "program": "dft", "energy_above_hull_meV_per_atom": 26, "magnetic_order": "none"}, "notes_on_the_results": {"notes": ["Relaxed in a learned potential, the crystal would itself distort in this face's cell. That may have lowered the surface energy by up to 0.04 J/m², so it isn't given as a value. The slab's free planes may have distorted too, so its other values are less sure.", "Relaxing moves O atoms by up to 2.0 Å, so the values are of a face that has rearranged, and may no longer end as it was cut.", "The remaining notes are on the crystal's structure and ground state.", "The crystal lies 26 meV per atom above another structure of this formula, one from the Materials Project in space group P6_3/m."]}, "run_times": {"this_property": ["The learned potential PET-OMat, first guess at the structure, which DFT may not use (15 atoms): 9 s on 4 vCPUs (AMD EPYC).", "The learned potential PET-OMat, screening and relaxations of candidate slabs, 2 runs (at most 128 atoms): 6.1 min (1 face) and 12 min (12 faces) on 16 vCPUs (AMD EPYC).", "r²SCAN relaxation in a fixed cell, 3 runs (cell with vacuum): from 51 s (60 atoms, 6 k-points, 7 steps) to 2.7 min (90 atoms, 6 k-points, 8 steps) on 16 vCPUs (Intel Xeon), summing to 5.5 min.", "r²SCAN single point, 5 runs (cell with vacuum): from 23 s (60 atoms, 3 k-points) to 1.7 min (150 atoms, 4 k-points) on 16 vCPUs (Intel Xeon), summing to 4.7 min.", "r²SCAN single point, 2 runs: 10 s (15 atoms, 64 k-points) and 26 s (30 atoms, 24 k-points) on 4 vCPUs (Intel Xeon).", "r²SCAN single point with band energies (90 atoms, 8 k-points, bands at 18 k-points, cell with vacuum): 3.5 min on 16 vCPUs (Intel Xeon).", "r²SCAN single point with band energies (15 atoms, 36 k-points, bands at 1 k-point): 5 s on 4 vCPUs (Intel Xeon).", "HSE06 single point with band energies (15 atoms, 36 k-points, bands at 4 k-points): 19 s on 16 vCPUs (AMD EPYC).", "HSE06 single point (60 atoms, 3 k-points, cell with vacuum): 2.3 min on 16 vCPUs (Intel Xeon).", "Together these used 9.3 vCPU-hours.", "These runs were for 2 cuts of its faces together."]}}